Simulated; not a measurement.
{"formula": "K6CoS4", "space_group": "P6_3mc", "property": "band gap and magnetic moments under pressure", "method": {"name": "r²SCAN+rVV10, from cells of slightly less and more volume with the shape and atoms relaxed, at 0 K", "program": "dft", "known_error": "In our tests of r²SCAN on nine mostly stiff crystals without moments, the gap's dE/d ln V was on average 1.0 eV from the measured one and its dE/dP 7 meV per GPa, though a soft crystal's error per GPa can be many times that, and those tests say nothing of a magnet's slopes."}, "notes": ["The remaining notes are on the crystal's structure and ground state.", "Without a U, the gap in r²SCAN+rVV10 of a compound with moments on an open d shell can be several times too narrow.", "r²SCAN+rVV10 can choose the wrong magnetic order, or give one to a crystal that really has none."], "structure": {"cell": {"a": 9.71, "c": 7.552}, "sites": [["K", "6c", 0.1467, 0.8533, 0], ["K", "6c", 0.472, 0.528, 0.3195], ["Co", "2b", "1/3", "2/3", 0.7046], ["S", "2b", "1/3", "2/3", 0.0177], ["S", "6c", 0.1992, 0.8008, 0.6071]], "relaxed_in": "r²SCAN+rVV10", "starting_structure": "a calculated one from the Materials Project"}, "values": {"gap_slope_with_pressure_meV_per_GPa": 41.9, "gap_slope_with_log_volume_eV": -1.12, "least_direct_gap_slope_with_log_volume_eV": -1.15, "log_moment_slope_with_log_volume": 0.02, "hydrostatic_bulk_modulus_GPa": 26.7}, "ground_state": {"method": "r²SCAN+rVV10", "program": "dft", "energy_above_hull_meV_per_atom": 0, "band_gap_eV": 1.56, "magnetic_order": "antiferromagnetic"}, "notes_on_the_results": {"notes": ["With 2% less and more volume (steps of 0.02 in ln V), and the shape and atoms relaxed, in the same magnetic order, the pressure changes by +0.56 and −0.51 GPa, which is a bulk modulus of 26.7 GPa. Each 1% of volume changes a by 0.27% and c by 0.46%.", "The r²SCAN+rVV10 gap changes by +23 meV when squeezed and by −22 meV when stretched, so dE/d ln V is −1.12 eV and dE/dP is 41.9 meV per GPa.", "The least direct gap changes by +23 meV when squeezed and by −23 meV when stretched, so its dE/d ln V is −1.15 eV and its dE/dP is 43.0 meV per GPa.", "The integral of the spin density's size, which is 0.28 μB per atom, changes by −0.05% when squeezed and by +0.05% when stretched, so d ln m/d ln V is 0.02."]}, "run_times": {"this_property": ["r²SCAN+rVV10 relaxation in a fixed cell, 7 runs (22 atoms, 80 k-points, spin-polarised): from 27 s (1 step) to 69 s (4 steps) on 16 vCPUs (AMD EPYC), summing to 5.3 min.", "r²SCAN+rVV10 single point with band energies, 3 runs (22 atoms, 80 k-points, bands at 21 k-points, spin-polarised): 40 to 42 s each on 16 vCPUs (AMD EPYC), summing to 2.0 min.", "Together these used 2.0 vCPU-hours."]}}